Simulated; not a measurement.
{"formula": "TeF4", "space_group": "C2/c", "property": "electric field gradients and quadrupole couplings", "method": {"name": "r²SCAN+rVV10", "program": "dft", "known_error": "In our tests on 74 crystals, 83 quadrupole couplings of various elements lay typically 10% from the measured ones, and within 25% four times in five, though small ones can be far off."}, "notes": ["The gradients are for atoms at rest. Vzz is the tensor's principal value of largest size. A site's number counts its element's sites in the structure's order.", "Spin–orbit coupling is left out, which can move the gradients at and beside Te. In our tests it moved some heavy elements' by next to nothing, and Bi's in Bi₂Se₃ by over half.", "The remaining notes are on the crystal's structure and ground state.", "In a crystal of molecules, the gap in r²SCAN+rVV10 was typically 35 to 45% narrower than by G₀W₀ in our tests."], "values": {"sites": {"Te": {"Vzz_1e21_V_per_m2": -44.9, "asymmetry": 0.31}, "F1": {"Vzz_1e21_V_per_m2": 13.1, "asymmetry": 0.06, "Vzz_axis": "towards a neighbouring Te"}, "F2": {"Vzz_1e21_V_per_m2": 18.0, "asymmetry": 0.22, "Vzz_axis": "towards a neighbouring Te"}}}, "structure": {"cell": {"a": 8.907, "b": 4.73, "c": 7.606, "beta": 100.12}, "sites": [["Te", "4e", 0, 0.0659, 0.25], ["F", "8f", 0.1136, 0.1542, 0.49], ["F", "8f", 0.1345, 0.3374, 0.1897]], "relaxed_in": "r²SCAN+rVV10", "starting_structure": "a calculated one from the Open Quantum Materials Database"}, "ground_state": {"method": "r²SCAN+rVV10", "program": "dft", "energy_above_hull_meV_per_atom": 53, "magnetic_order": "none"}, "notes_on_the_results": {"notes": ["By Löwdin's projections, F1's p orbital along the axis of Vzz holds 1.73 electrons, and the two across it 1.94 each on average; F2's p orbital along the axis of Vzz holds 1.68 electrons, and the two across it 1.94 each on average. These counts move charge from anions to cations, so they compare only between sites with like neighbours, and to about 0.03 electron. In our tests such counts followed large changes of a gradient, but not always those of about 10%.", "The remaining notes are on the crystal's structure and ground state.", "The crystal lies 53 meV per atom above another structure of this formula, a measured one (COD 1533107) in space group P2_12_12_1, whose strongest bonds, judged by their lengths, form chains."]}, "run_times": {"this_property": ["r²SCAN+rVV10 single point with electric field gradients (10 atoms, 288 k-points): 7 s on 16 vCPUs (Intel Xeon).", "r²SCAN+rVV10 single point (10 atoms, 288 k-points): 4 s on 16 vCPUs (AMD EPYC).", "Together these used 2.9 vCPU-minutes."]}}